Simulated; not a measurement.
{"formula": "Sr2Co3O8", "space_group": "P-1", "property": "band gap and magnetic moments under pressure", "method": {"name": "r²SCAN+U (U = 2.3 eV on Co), from cells of slightly less and more volume with the shape and atoms relaxed, at 0 K", "program": "dft", "known_error": "In our tests of r²SCAN on nine mostly stiff crystals without moments, the gap's dE/d ln V was on average 1.0 eV from the measured one and its dE/dP 7 meV per GPa, though a soft crystal's error per GPa can be many times that, and those tests say nothing of a magnet's slopes."}, "notes": ["The remaining notes are on the crystal's structure and ground state.", "In our tests on oxides, the gap in r²SCAN with a U missed measured ones by 0.5 eV on average, and was about as often too wide as too narrow.", "r²SCAN+U can choose the wrong magnetic order, or give one to a crystal that really has none.", "With a U, an order of the d orbitals can distort a crystal far more than it really does."], "caution": "Some of these results are doubtful; see the notes after them.", "values": {"gap_slope_with_pressure_meV_per_GPa": -3.5, "gap_slope_with_log_volume_eV": 0.46, "least_direct_gap_slope_with_log_volume_eV": 0.11, "log_moment_slope_with_log_volume": 0.87, "hydrostatic_bulk_modulus_GPa": 131}, "structure": {"cell": {"a": 4.981, "b": 5.789, "c": 6.341, "alpha": 115.2, "beta": 106.97, "gamma": 90.52}, "sites": [["Sr", "2i", 0.1788, 0.7202, 0.4477], ["Co", "1a", 0, 0, 0], ["Co", "2i", 0.4961, 0.2542, 1], ["O", "2i", 0.1101, 0.6929, 0.8268], ["O", "2i", 0.1257, 0.1282, 0.8154], ["O", "2i", 0.3981, 0.0813, 0.1831], ["O", "2i", 0.4771, 0.5818, 0.1985]], "relaxed_in": "r²SCAN+U (U = 2.3 eV on Co)", "starting_structure": "a guess, made by putting other elements into another crystal's structure, and relaxing or resizing it with learned potentials"}, "ground_state": {"method": "r²SCAN+U", "program": "dft", "energy_above_hull_meV_per_atom": 70, "band_gap_eV": 1.49, "magnetic_order": "ferrimagnetic", "kind_of_order_is_decided_in_this_method": false}, "notes_on_the_results": {"notes": ["With 2% less and more volume (steps of 0.02 in ln V), and the shape and atoms relaxed, in the same magnetic order, the pressure changes by +2.69 and −2.53 GPa, which is a bulk modulus of 131 GPa. Each 1% of volume changes a by 0.21%, b by 0.37% and c by 0.64%, and the angles too.", "The r²SCAN+U gap changes by −8 meV when squeezed and by +11 meV when stretched, so dE/d ln V is 0.46 eV and dE/dP is −3.5 meV per GPa.", "The least direct gap changes by −1 meV when squeezed and by +3 meV when stretched, so its dE/d ln V is 0.11 eV and its dE/dP is −0.8 meV per GPa. The two sides differ, so that slope is rough.", "The integral of the spin density's size, which is 0.30 μB per atom, changes by −1.65% when squeezed and by +1.84% when stretched, so d ln m/d ln V is 0.87. The net moment doesn't change.", "A slope of under 1 eV in the volume is within the method's error, so even its sign is unsure.", "The remaining notes are on the crystal's structure and ground state.", "The crystal's relaxation began in space group C2/m with 13 atoms in the primitive cell, and didn't keep that symmetry.", "Learned potentials relaxed some other structures of this formula and put them higher, and DFT didn't calculate them, so one may still be lower.", "The magnetic order is undecided, since the lowest states are too close to rank with confidence.", "The gap depends on the order: in r²SCAN+U and on the same k-points, another state, with opposed spins and no net moment, has a gap that is 0.11 eV wider."]}, "run_times": {"this_property": ["r²SCAN+U relaxation in a fixed cell, 11 runs (13 atoms, 288 k-points, spin-polarised): from 64 s (2 steps) to 2.2 min (6 steps) on 16 vCPUs (AMD EPYC), summing to 18 min.", "r²SCAN+U single point with band energies, 3 runs (13 atoms, 288 k-points, spin-polarised): from 39 s (bands at 126 k-points) to 50 s (bands at 125 k-points) on 16 vCPUs (AMD EPYC), summing to 2.2 min.", "Together these used 5.5 vCPU-hours."]}}